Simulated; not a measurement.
{"formula": "Mg4Ag2Au3", "space_group": "C2/m", "property": "Mössbauer parameters", "of": {"nucleus": "197Au"}, "method": {"name": "r²SCAN", "program": "dft", "known_error": "Those of linear gold(I) were 11 to 38% too small, and those of square-planar gold(III) up to 1.9 mm/s off, most of all where the measured one is near zero."}, "notes": ["Spin–orbit coupling is left out, which can move the gradients at and beside Au. In our tests it moved some heavy elements' by next to nothing, and Bi's in Bi₂Se₃ by over half.", "The line was fitted to shifts from −1.47 to +2.45 mm/s, so one outside that range may be further off."], "caution": "Some of these results are doubtful; see the notes after them.", "structure": {"cell": {"a": 8.042, "b": 4.575, "c": 8.603, "beta": 91.23}, "sites": [["Mg", "4i", 0.0034, 0, 0.3283], ["Mg", "4i", 0.3346, 0, 0.1049], ["Ag", "4i", 0.3304, 0, 0.7692], ["Au", "2a", 0, 0, 0], ["Au", "4i", 0.3351, 0, 0.427]], "relaxed_in": "r²SCAN", "starting_structure": "a calculated one from the Alexandria database"}, "values": {"sites": {"Au1": {"isomer_shift_mm_per_s": null, "quadrupole_splitting_mm_per_s": 0.07}, "Au2": {"isomer_shift_mm_per_s": null, "quadrupole_splitting_mm_per_s": -0.22, "Vzz_1e21_V_per_m2": -2.08, "asymmetry": 0.14, "Vzz_axis": "at 35° to its shortest bond (to Mg)"}}}, "ground_state": {"method": "r²SCAN", "program": "dft", "energy_above_hull_meV_per_atom": 54, "magnetic_order": "none"}, "notes_on_the_results": {"notes": ["The parameters are for atoms at rest. Velocities are for the γ ray of 77.3 keV. The splitting has the sign of eQVzz, for the ground level's tabulated quadrupole moment Q of +547 mb (Stone, IAEA, INDC(NDS)-0833, 2021). A site's number counts its element's sites in the structure's order.", "At Au1 the isomer shift comes out as +4.95 mm/s.", "At Au1, a coarser mesh of k-points changes the quadrupole splitting by 0.02 mm/s.", "So its gradient, in 10²¹ V/m², isn't given as a value: Vzz = +0.61 at 57° to its shortest bond (to Mg) and η = 0.88.", "At Au2 the isomer shift comes out as +2.96 mm/s.", "At Au2, a coarser mesh of k-points changes the quadrupole splitting by 0.01 mm/s.", "By Löwdin's projections in the DFT code, Au1's d orbitals hold 9.83 electrons, and dxy + dx²−y² − (dxz + dyz)/2 − dz² is 0.00, with z along the axis of Vzz; Au2's d orbitals hold 9.81 electrons, and dxy + dx²−y² − (dxz + dyz)/2 − dz² is 0.00, with z along the axis of Vzz. These counts move charge from anions to cations, so they compare only between sites with like neighbours, and to about 0.03 electron. A positive imbalance makes Vzz more positive, but uneven p orbitals, which aren't counted, often outweigh it.", "The isomer shift is against a source in Pt, from the density at the nucleus by a straight line that is fitted to the measured shifts of 12 sites. It misses those by nearly a fifth of their range, so the shift isn't given as a value."]}, "run_times": {"this_property": ["r²SCAN single point with electric field gradients (9 atoms, 2,592 k-points): 34 s on 16 vCPUs (Intel Xeon).", "r²SCAN single point with electric field gradients on a coarser k-mesh as a check (9 atoms, 1,200 k-points): 80 s on 4 vCPUs (Intel Xeon).", "r²SCAN single point (9 atoms, 605 k-points): 15 s on 16 vCPUs (AMD EPYC).", "Together these used 18 vCPU-minutes."]}}